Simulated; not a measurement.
{"formula": "CsNaRuBr6", "space_group": "C2", "property": "band gap", "method": {"name": "HSE06, without phonons or spin–orbit coupling", "program": "dft", "known_error": "In our one test on a magnet of a 4d or 5d metal HSE06's gap was about 2 eV wider than the measured one, and in 44 magnetic insulators of 3d metals it missed by 0.7 eV on average."}, "notes": ["Whether the gap is direct is judged in the zone of the magnetic cell, which is twice as large as the crystal's primitive cell and folds its bands.", "The remaining notes are on the crystal's structure and ground state.", "r²SCAN+rVV10 can choose the wrong magnetic order, or give one to a crystal that really has none."], "caution": "The crystal's structure or ground state is in some doubt; see the notes after the results.", "values": {"band_gap_eV": 1.78, "gap_type": "direct", "least_direct_gap_eV": 1.78}, "structure": {"cell": {"a": 7.403, "b": 11.529, "c": 7.768, "beta": 92.87}, "sites": [["Cs", "2a", 0, 0, 0], ["Na", "2b", 0, 0.693, 0.5], ["Ru", "2b", 0, 0.333, 0.5], ["Br", "4c", 0.1554, 0.488, 0.673], ["Br", "4c", 0.1672, 0.1856, 0.6787], ["Br", "4c", 0.2462, 0.3271, 0.2888]], "relaxed_in": "r²SCAN+rVV10", "starting_structure": "a calculated one from the Alexandria database"}, "ground_state": {"method": "r²SCAN+rVV10", "program": "dft", "energy_above_hull_meV_per_atom": 93, "band_gap_eV": 0.51, "magnetic_order": "antiferromagnetic"}, "notes_on_the_results": {"notes": ["The remaining notes are on the crystal's structure and ground state.", "The crystal's relaxation began in space group P312 with 9 atoms in the primitive cell, and didn't keep that symmetry.", "The ground state leaves out spin–orbit coupling, which is strong on Ru, and can change or remove the moments, and with them the order and any gap."]}, "run_times": {"this_property": ["HSE06 single point with band energies (18 atoms, 12 k-points, bands at 3 k-points, spin-polarised): 55 s on 32 vCPUs (Intel Xeon)."]}}